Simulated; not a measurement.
{"formula": "C18H12Cl3OP", "space_group": "P-1", "property": "electric field gradients and quadrupole couplings", "method": {"name": "r²SCAN+rVV10", "program": "dft", "known_error": "In our tests on 74 crystals, 83 quadrupole couplings of various elements lay typically 10% from the measured ones, and within 25% four times in five, though small ones can be far off."}, "notes": ["The gradients are for atoms at rest. Vzz is the tensor's principal value of largest size. A coupling is the size of eQVzz/h, for the isotope's tabulated quadrupole moment Q (Stone, IAEA, INDC(NDS)-0833, 2021). A site's number counts its element's sites in the structure's order.", "Our tests had no ²H. Where water or a CH₃, NH₃ or NH₄ group turns, a measured coupling is an average, and can be far smaller.", "The remaining notes are on the crystal's structure and ground state.", "In a crystal of molecules, the gap in r²SCAN+rVV10 was typically 35 to 45% narrower than by G₀W₀ in our tests."], "structure": {"cell": {"a": 6.013, "b": 8.866, "c": 15.511, "alpha": 92.61, "beta": 96.4, "gamma": 103.12}, "sites": [["C", "2i", 0.0309, 0.2975, 0.0282], ["C", "2i", 0.0343, 0.4007, 0.7929], ["C", "2i", 0.0459, 0.246, 0.7966], ["C", "2i", 0.0659, 0.7592, 0.5246], ["C", "2i", 0.1009, 0.1651, 0.1578], ["C", "2i", 0.0887, 0.9155, 0.6571], ["C", "2i", 0.1241, 0.0537, 0.3711], ["C", "2i", 0.1482, 0.2141, 0.5035], ["C", "2i", 0.1353, 0.8961, 0.8448], ["C", "2i", 0.1818, 0.262, 0.0945], ["C", "2i", 0.185, 0.8215, 0.6048], ["C", "2i", 0.2002, 0.5066, 0.7571], ["C", "2i", 0.2034, 0.7667, 0.9741], ["C", "2i", 0.2413, 0.1198, 0.451], ["C", "2i", 0.2286, 0.1979, 0.7648], ["C", "2i", 0.2892, 0.8631, 0.9116], ["C", "2i", 0.3801, 0.4561, 0.7253], ["C", "2i", 0.398, 0.3035, 0.7296], ["H", "2i", 0.0938, 0.3741, 0.9794], ["H", "2i", 0.0883, 0.8357, 0.1771], ["H", "2i", 0.1066, 0.5605, 0.1824], ["H", "2i", 0.2004, -0.0199, 0.3315], ["H", "2i", 0.1883, 0.6261, 0.7529], ["H", "2i", 0.2224, 0.1395, 0.2087], ["H", "2i", 0.2387, 0.2648, 0.5661], ["H", "2i", 0.3645, 0.3131, 0.0973], ["H", "2i", 0.3516, 0.7998, 0.6263], ["H", "2i", 0.4069, 0.0973, 0.4735], ["H", "2i", 0.4726, 0.9095, 0.913], ["H", "2i", 0.4595, 0.734, 0.2946], ["P", "2i", 0.2617, 1.0005, 0.758], ["O", "2i", 0.493, 0.0063, 0.2419], ["Cl", "2i", 0.1901, 0.6504, 0.4564], ["Cl", "2i", 0.3944, 0.7221, 0.0565], ["Cl", "2i", 0.4162, 0.4165, 0.3237]], "relaxed_in": "r²SCAN+rVV10", "starting_structure": "a measured one from the Crystallography Open Database"}, "values": {"sites": {"C1": {"Vzz_1e21_V_per_m2": 2.84, "asymmetry": 0.25}, "C2": {"Vzz_1e21_V_per_m2": 3.13, "asymmetry": 0.05}, "C3": {"Vzz_1e21_V_per_m2": 3.04, "asymmetry": 0.15}, "C4": {"Vzz_1e21_V_per_m2": -3.53, "asymmetry": 0.6}, "C5": {"Vzz_1e21_V_per_m2": 3.4, "asymmetry": 0.25}, "C6": {"Vzz_1e21_V_per_m2": 2.16, "asymmetry": 0.44}, "C7": {"Vzz_1e21_V_per_m2": 3.11, "asymmetry": 0.19}, "C8": {"Vzz_1e21_V_per_m2": 2.89, "asymmetry": 0.22}, "C9": {"Vzz_1e21_V_per_m2": 2.2, "asymmetry": 0.45}, "C10": {"Vzz_1e21_V_per_m2": 3.05, "asymmetry": 0.09}, "C11": {"Vzz_1e21_V_per_m2": 2.76, "asymmetry": 0.3}, "C12": {"Vzz_1e21_V_per_m2": 2.8, "asymmetry": 0.24}, "C13": {"Vzz_1e21_V_per_m2": -3.53, "asymmetry": 0.69}, "C14": {"Vzz_1e21_V_per_m2": 2.99, "asymmetry": 0.09}, "C15": {"Vzz_1e21_V_per_m2": 2.3, "asymmetry": 0.34}, "C16": {"Vzz_1e21_V_per_m2": 2.73, "asymmetry": 0.26}, "C17": {"Vzz_1e21_V_per_m2": -3.55, "asymmetry": 0.58}, "C18": {"Vzz_1e21_V_per_m2": 2.64, "asymmetry": 0.23}, "H1": {"Vzz_1e21_V_per_m2": 2.87, "asymmetry": 0.06, "isotope": "2H", "quadrupole_coupling_size_MHz": 0.198, "highest_NQR_line_MHz": 0.152}, "H2": {"Vzz_1e21_V_per_m2": 2.78, "asymmetry": 0.08, "isotope": "2H", "quadrupole_coupling_size_MHz": 0.192, "highest_NQR_line_MHz": 0.148}, "H3": {"Vzz_1e21_V_per_m2": 2.86, "asymmetry": 0.05, "isotope": "2H", "quadrupole_coupling_size_MHz": 0.197, "highest_NQR_line_MHz": 0.151}, "H4": {"Vzz_1e21_V_per_m2": 2.76, "asymmetry": 0.09, "isotope": "2H", "quadrupole_coupling_size_MHz": 0.191, "highest_NQR_line_MHz": 0.147}, "H5": {"Vzz_1e21_V_per_m2": 2.89, "asymmetry": 0.06, "isotope": "2H", "quadrupole_coupling_size_MHz": 0.2, "highest_NQR_line_MHz": 0.153}, "H6": {"Vzz_1e21_V_per_m2": 2.73, "asymmetry": 0.08, "isotope": "2H", "quadrupole_coupling_size_MHz": 0.189, "highest_NQR_line_MHz": 0.145}, "H7": {"Vzz_1e21_V_per_m2": 2.89, "asymmetry": 0.06, "isotope": "2H", "quadrupole_coupling_size_MHz": 0.199, "highest_NQR_line_MHz": 0.153}, "H8": {"Vzz_1e21_V_per_m2": 2.87, "asymmetry": 0.05, "isotope": "2H", "quadrupole_coupling_size_MHz": 0.199, "highest_NQR_line_MHz": 0.152}, "H9": {"Vzz_1e21_V_per_m2": 2.81, "asymmetry": 0.06, "isotope": "2H", "quadrupole_coupling_size_MHz": 0.195, "highest_NQR_line_MHz": 0.149}, "H10": {"Vzz_1e21_V_per_m2": 2.9, "asymmetry": 0.05, "isotope": "2H", "quadrupole_coupling_size_MHz": 0.2, "highest_NQR_line_MHz": 0.153}, "H11": {"Vzz_1e21_V_per_m2": 2.83, "asymmetry": 0.06, "isotope": "2H", "quadrupole_coupling_size_MHz": 0.196, "highest_NQR_line_MHz": 0.15}, "H12": {"Vzz_1e21_V_per_m2": 2.8, "asymmetry": 0.06, "isotope": "2H", "quadrupole_coupling_size_MHz": 0.194, "highest_NQR_line_MHz": 0.148}, "P": {"Vzz_1e21_V_per_m2": -1.23, "asymmetry": 0.08}, "O": {"Vzz_1e21_V_per_m2": 8.42, "asymmetry": 0.04, "isotope": "17O", "quadrupole_coupling_size_MHz": 5.21, "highest_NQR_line_MHz": 1.56}, "Cl1": {"Vzz_1e21_V_per_m2": 35.1, "asymmetry": 0.13, "Vzz_axis": "towards a neighbouring C", "isotope": "35Cl", "quadrupole_coupling_size_MHz": 69.4, "highest_NQR_line_MHz": 34.8}, "Cl2": {"Vzz_1e21_V_per_m2": 34.9, "asymmetry": 0.12, "Vzz_axis": "towards a neighbouring C", "isotope": "35Cl", "quadrupole_coupling_size_MHz": 69.0, "highest_NQR_line_MHz": 34.6}, "Cl3": {"Vzz_1e21_V_per_m2": 35.2, "asymmetry": 0.11, "Vzz_axis": "towards a neighbouring C", "isotope": "35Cl", "quadrupole_coupling_size_MHz": 69.5, "highest_NQR_line_MHz": 34.8}}}, "ground_state": {"method": "r²SCAN+rVV10", "program": "dft", "energy_above_hull_meV_per_atom": 201, "magnetic_order": "none"}, "notes_on_the_results": {"notes": ["By Löwdin's projections, Cl1's p orbital along the axis of Vzz holds 1.27 electrons, and the two across it 1.94 each on average; Cl2's p orbital along the axis of Vzz holds 1.27 electrons, and the two across it 1.94 each on average; Cl3's p orbital along the axis of Vzz holds 1.27 electrons, and the two across it 1.93 each on average. These counts move charge from anions to cations, so they compare only between sites with like neighbours, and to about 0.03 electron. In our tests such counts followed large changes of a gradient, but not always those of about 10%.", "The remaining notes are on the crystal's structure and ground state.", "Its volume ends 8% smaller than in the measured structure from which it began. The calculation leaves out thermal and zero-point expansion."]}, "run_times": {"this_property": ["r²SCAN+rVV10 single point with electric field gradients (70 atoms, 48 k-points): 46 s on 16 vCPUs (Intel Xeon).", "r²SCAN+rVV10 single point (70 atoms, 48 k-points): 74 s on 16 vCPUs (Intel Xeon).", "Together these used 32 vCPU-minutes."]}}